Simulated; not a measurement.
{"material": "amorphous Zn₀.₈Si₀.₂O₀.₇₃N₀.₃₁ on GaN", "family": "amorphous insulators on GaN and silicon carbide", "design": {"channel": "GaN", "host": "Zn", "guest": "Si", "share": 0.2, "nitrogen": 0.3}, "what": "one periodic stack of amorphous Zn₀.₈Si₀.₂O₀.₇₃N₀.₃₁ and GaN(0001), with two interfaces", "formula": "Ga120Zn60H18N146O60Si15", "method": "Quenched from the melt with the learned potential PET-MAD, and partly relaxed in r²SCAN with the channel's inner planes held. The barriers use this stack's line-up, HSE06 edges for the channel, and dielectric-dependent PBE0 edges for the vibrating glass. The channel is two mirrored halves, whose backs are capped with hydrogen and face each other across a gap.", "check_against_measurements": {"summary": "Barriers for holes were compared with 18 photoemission values from three groups, mostly of simple oxides on GaN. A change of insulator within one group's values was 0.63 eV off, against 1.03 eV for predicting no change, but among the metal oxides alone it was hardly better than predicting no change. Barriers for electrons failed the same check (1.6 eV off, no better than no change), and oxynitrides, the interface's own dipole and the other properties are unchecked.", "properties": {"barrier for holes": {"bar": "missed, with an error in a change of 0.63 eV, where 0.5 was allowed and predicting no change gives 1.03", "least_change_taken_as_resolved": "0.65 eV"}}, "failed": {"barrier for electrons": "an error in a change of 1.63 eV, against a bar of 0.50 and 1.60 for predicting no change"}}, "known_limit": "Against 12 measured cases on GaN and SiC, ten of this method's conduction edges were within about 0.8 eV, as often high as low. MgO's was about 3 eV too low, and that of an oxide of Al and Ti 1.5 eV too high. So a change in the barrier for electrons between insulators was no better than predicting none.", "caveats": ["By our own rule, a cell is partly crystallised if its cations' strongest Bragg peak is over half a perfect crystal's. Glassy ones have 0.15 to 0.4 of it, and some lie between.", "The hybrid's gaps of these glasses can miss those of real films by about 2 eV either way. Silica's is 9.9 eV against a measured 8.9 (Afanas'ev and Stesmans, 2000), and MgO's barriers on GaN are 2.3 eV for holes and 0.1 for electrons, against a measured 1.2 and 2.8 (Supardan and colleagues, 2019)."], "against_photoemission": "This very pair wasn't compared. In the check's ZnO on GaN, the barrier for holes is 0.71 eV below one group's measured value. Nitrogen moves the valence edge, and this design may miss by another amount.", "quench_ps": 13.8, "partly_crystallised": false, "strongest_bragg_peak_of_the_cations": 0.224, "barriers_ev": {"electrons": 0.477, "holes": -0.291}, "r2scan_gap_at_one_k_point_ev": 0.673, "largest_force_left_ev_angstrom": 0.061, "structure_from_learned_potential": {"lattice_angstrom": [[9.567, 5.524, 0.0], [-9.567, 5.524, 0.0], [0.0, 0.0, 50.655]], "sites_fractional": [["Ga", 0.994, 0.4955, 0.5513], ["Ga", 0.1639, 0.8377, 0.5559], ["Ga", 0.9984, 0.9993, 0.5536], ["Ga", 0.1678, 0.3306, 0.5516], ["Ga", 0.3376, 0.6672, 0.55], ["Ga", 0.3298, 0.1632, 0.5548], ["Ga", 0.4963, 0.4947, 0.5535], ["Ga", 0.6668, 0.829, 0.5559], ["Ga", 0.4989, 0.9936, 0.5532], ["Ga", 0.6636, 0.3287, 0.5536], ["Ga", 0.8341, 0.6637, 0.5546], ["Ga", 0.8312, 0.1651, 0.5516], ["N", 0.1648, 0.6683, 0.543], ["N", 0.3323, 0.998, 0.5423], ["N", 0.1654, 0.1636, 0.5407], ["N", 0.3328, 0.4965, 0.5398], ["N", 0.5051, 0.8334, 0.5397], ["N", 0.4965, 0.3276, 0.5412], ["N", 0.665, 0.6625, 0.5426], ["N", 0.8314, 0.9968, 0.5419], ["N", 0.6629, 0.1621, 0.5406], ["N", 0.8292, 0.4967, 0.5403], ["N", 0.9974, 0.832, 0.5414], ["N", 0.0014, 0.3313, 0.5404], ["Ga", 0.1662, 0.6679, 0.5028], ["Ga", 0.3331, 0.9999, 0.5031], ["Ga", 0.1667, 0.1658, 0.5023], ["Ga", 0.3339, 0.4992, 0.5016], ["Ga", 0.5022, 0.8345, 0.5019], ["Ga", 0.4995, 0.3323, 0.5027], ["Ga", 0.6665, 0.6665, 0.5033], ["Ga", 0.8328, 0.9987, 0.5028], ["Ga", 0.6657, 0.1662, 0.5022], ["Ga", 0.8319, 0.4998, 0.5021], ["Ga", 0.9996, 0.8329, 0.5028], ["Ga", 0.0004, 0.3329, 0.5018], ["N", 0.0, 0.5, 0.49], ["N", 0.1667, 0.8333, 0.49], ["N", 0.0, 0.0, 0.49], ["N", 0.1667, 0.3333, 0.49], ["N", 0.3333, 0.6667, 0.49], ["N", 0.3333, 0.1667, 0.49], ["N", 0.5, 0.5, 0.49], ["N", 0.6667, 0.8333, 0.49], ["N", 0.5, 0.0, 0.49], ["N", 0.6667, 0.3333, 0.49], ["N", 0.8333, 0.6667, 0.49], ["N", 0.8333, 0.1667, 0.49], ["Ga", 0.0, 0.5, 0.4514], ["Ga", 0.1667, 0.8333, 0.4514], ["Ga", 0.0, 0.0, 0.4514], ["Ga", 0.1667, 0.3333, 0.4514], ["Ga", 0.3333, 0.6667, 0.4514], ["Ga", 0.3333, 0.1667, 0.4514], ["Ga", 0.5, 0.5, 0.4514], ["Ga", 0.6667, 0.8333, 0.4514], ["Ga", 0.5, 0.0, 0.4514], ["Ga", 0.6667, 0.3333, 0.4514], ["Ga", 0.8333, 0.6667, 0.4514], ["Ga", 0.8333, 0.1667, 0.4514], ["N", 0.1667, 0.6667, 0.4387], ["N", 0.3333, 1.0, 0.4387], ["N", 0.1667, 0.1667, 0.4387], ["N", 0.3333, 0.5, 0.4387], ["N", 0.5, 0.8333, 0.4387], ["N", 0.5, 0.3333, 0.4387], ["N", 0.6667, 0.6667, 0.4387], ["N", 0.8333, 1.0, 0.4387], ["N", 0.6667, 0.1667, 0.4387], ["N", 0.8333, 0.5, 0.4387], ["N", 0.0, 0.8333, 0.4387], ["N", 1.0, 0.3333, 0.4387], ["Ga", 0.1667, 0.6667, 0.4001], ["Ga", 0.3333, 1.0, 0.4001], ["Ga", 0.1667, 0.1667, 0.4001], ["Ga", 0.3333, 0.5, 0.4001], ["Ga", 0.5, 0.8333, 0.4001], ["Ga", 0.5, 0.3333, 0.4001], ["Ga", 0.6667, 0.6667, 0.4001], ["Ga", 0.8333, 1.0, 0.4001], ["Ga", 0.6667, 0.1667, 0.4001], ["Ga", 0.8333, 0.5, 0.4001], ["Ga", 0.0, 0.8333, 0.4001], ["Ga", 1.0, 0.3333, 0.4001], ["N", 0.0, 0.5, 0.3874], ["N", 0.1667, 0.8333, 0.3874], ["N", 0.0, 0.0, 0.3874], ["N", 0.1667, 0.3333, 0.3874], ["N", 0.3333, 0.6667, 0.3874], ["N", 0.3333, 0.1667, 0.3874], ["N", 0.5, 0.5, 0.3874], ["N", 0.6667, 0.8333, 0.3874], ["N", 0.5, 0.0, 0.3874], ["N", 0.6667, 0.3333, 0.3874], ["N", 0.8333, 0.6667, 0.3874], ["N", 0.8333, 0.1667, 0.3874], ["Ga", 0.0, 0.5, 0.3488], ["Ga", 0.1667, 0.8333, 0.3488], ["Ga", 0.0, 0.0, 0.3488], ["Ga", 0.1667, 0.3333, 0.3488], ["Ga", 0.3333, 0.6667, 0.3488], ["Ga", 0.3333, 0.1667, 0.3488], ["Ga", 0.5, 0.5, 0.3488], ["Ga", 0.6667, 0.8333, 0.3488], ["Ga", 0.5, 0.0, 0.3488], ["Ga", 0.6667, 0.3333, 0.3488], ["Ga", 0.8333, 0.6667, 0.3488], ["Ga", 0.8333, 0.1667, 0.3488], ["N", 0.1667, 0.6667, 0.3362], ["N", 0.3333, 1.0, 0.3362], ["N", 0.1667, 0.1667, 0.3362], ["N", 0.3333, 0.5, 0.3362], ["N", 0.5, 0.8333, 0.3362], ["N", 0.5, 0.3333, 0.3362], ["N", 0.6667, 0.6667, 0.3362], ["N", 0.8333, 1.0, 0.3362], ["N", 0.6667, 0.1667, 0.3362], ["N", 0.8333, 0.5, 0.3362], ["N", 0.0, 0.8333, 0.3362], ["N", 1.0, 0.3333, 0.3362], ["H", 0.3333, 1.0, 0.316], ["H", 0.1667, 0.1667, 0.316], ["H", 0.3333, 0.5, 0.316], ["H", 0.5, 0.8333, 0.316], ["H", 0.6667, 0.6667, 0.316], ["H", 0.6667, 0.1667, 0.316], ["H", 0.8333, 0.5, 0.316], ["H", 0.0, 0.8333, 0.316], ["H", 1.0, 0.3333, 0.316], ["Ga", 0.9951, 0.4984, 0.0025], ["Ga", 0.1653, 0.8302, 0.0001], ["Ga", 0.9983, 0.9997, 0.0065], ["Ga", 0.1648, 0.3344, 0.0001], ["Ga", 0.3275, 0.6626, 0.999], ["Ga", 0.3307, 0.1649, 0.0001], ["Ga", 0.4976, 0.4995, 0.9979], ["Ga", 0.6608, 0.8297, 0.9998], ["Ga", 0.4978, 0.9966, 0.0009], ["Ga", 0.6645, 0.3368, 0.9981], ["Ga", 0.8317, 0.6654, 0.9969], ["Ga", 0.8267, 0.1648, 0.9989], ["N", 0.1639, 0.6643, 0.0133], ["N", 0.3309, 0.9969, 0.0122], ["N", 0.1646, 0.1668, 0.0129], ["N", 0.331, 0.4989, 0.0127], ["N", 0.4955, 0.8296, 0.0126], ["N", 0.4967, 0.3327, 0.0125], ["N", 0.6683, 0.6679, 0.0113], ["N", 0.8295, 0.9991, 0.0118], ["N", 0.6636, 0.1667, 0.0123], ["N", 0.8295, 0.5018, 0.0127], ["N", 0.9972, 0.8317, 0.0124], ["N", 0.9937, 0.3285, 0.012], ["Ga", 0.1674, 0.6665, 0.0515], ["Ga", 0.3332, 0.9997, 0.0512], ["Ga", 0.1686, 0.1687, 0.0521], ["Ga", 0.3342, 0.5006, 0.0509], ["Ga", 0.4988, 0.8323, 0.0512], ["Ga", 0.5005, 0.3342, 0.0507], ["Ga", 0.6669, 0.666, 0.0504], ["Ga", 0.831, 1.0, 0.0518], ["Ga", 0.6663, 0.1677, 0.0509], ["Ga", 0.8317, 0.5001, 0.0511], ["Ga", 0.9991, 0.8306, 0.0517], ["Ga", 0.9992, 0.3324, 0.0512], ["N", 0.0, 0.5, 0.0639], ["N", 0.1667, 0.8333, 0.0639], ["N", 0.0, 0.0, 0.0639], ["N", 0.1667, 0.3333, 0.0639], ["N", 0.3333, 0.6667, 0.0639], ["N", 0.3333, 0.1667, 0.0639], ["N", 0.5, 0.5, 0.0639], ["N", 0.6667, 0.8333, 0.0639], ["N", 0.5, 0.0, 0.0639], ["N", 0.6667, 0.3333, 0.0639], ["N", 0.8333, 0.6667, 0.0639], ["N", 0.8333, 0.1667, 0.0639], ["Ga", 0.0, 0.5, 0.1025], ["Ga", 0.1667, 0.8333, 0.1025], ["Ga", 0.0, 0.0, 0.1025], ["Ga", 0.1667, 0.3333, 0.1025], ["Ga", 0.3333, 0.6667, 0.1025], ["Ga", 0.3333, 0.1667, 0.1025], ["Ga", 0.5, 0.5, 0.1025], ["Ga", 0.6667, 0.8333, 0.1025], ["Ga", 0.5, 0.0, 0.1025], ["Ga", 0.6667, 0.3333, 0.1025], ["Ga", 0.8333, 0.6667, 0.1025], ["Ga", 0.8333, 0.1667, 0.1025], ["N", 0.1667, 0.6667, 0.1152], ["N", 0.3333, 1.0, 0.1152], ["N", 0.1667, 0.1667, 0.1152], ["N", 0.3333, 0.5, 0.1152], ["N", 0.5, 0.8333, 0.1152], ["N", 0.5, 0.3333, 0.1152], ["N", 0.6667, 0.6667, 0.1152], ["N", 0.8333, 1.0, 0.1152], ["N", 0.6667, 0.1667, 0.1152], ["N", 0.8333, 0.5, 0.1152], ["N", 0.0, 0.8333, 0.1152], ["N", 1.0, 0.3333, 0.1152], ["Ga", 0.1667, 0.6667, 0.1538], ["Ga", 0.3333, 1.0, 0.1538], ["Ga", 0.1667, 0.1667, 0.1538], ["Ga", 0.3333, 0.5, 0.1538], ["Ga", 0.5, 0.8333, 0.1538], ["Ga", 0.5, 0.3333, 0.1538], ["Ga", 0.6667, 0.6667, 0.1538], ["Ga", 0.8333, 1.0, 0.1538], ["Ga", 0.6667, 0.1667, 0.1538], ["Ga", 0.8333, 0.5, 0.1538], ["Ga", 0.0, 0.8333, 0.1538], ["Ga", 1.0, 0.3333, 0.1538], ["N", 0.0, 0.5, 0.1665], ["N", 0.1667, 0.8333, 0.1665], ["N", 0.0, 0.0, 0.1665], ["N", 0.1667, 0.3333, 0.1665], ["N", 0.3333, 0.6667, 0.1665], ["N", 0.3333, 0.1667, 0.1665], ["N", 0.5, 0.5, 0.1665], ["N", 0.6667, 0.8333, 0.1665], ["N", 0.5, 0.0, 0.1665], ["N", 0.6667, 0.3333, 0.1665], ["N", 0.8333, 0.6667, 0.1665], ["N", 0.8333, 0.1667, 0.1665], ["Ga", 0.0, 0.5, 0.2051], ["Ga", 0.1667, 0.8333, 0.2051], ["Ga", 0.0, 0.0, 0.2051], ["Ga", 0.1667, 0.3333, 0.2051], ["Ga", 0.3333, 0.6667, 0.2051], ["Ga", 0.3333, 0.1667, 0.2051], ["Ga", 0.5, 0.5, 0.2051], ["Ga", 0.6667, 0.8333, 0.2051], ["Ga", 0.5, 0.0, 0.2051], ["Ga", 0.6667, 0.3333, 0.2051], ["Ga", 0.8333, 0.6667, 0.2051], ["Ga", 0.8333, 0.1667, 0.2051], ["N", 0.1667, 0.6667, 0.2177], ["N", 0.3333, 1.0, 0.2177], ["N", 0.1667, 0.1667, 0.2177], ["N", 0.3333, 0.5, 0.2177], ["N", 0.5, 0.8333, 0.2177], ["N", 0.5, 0.3333, 0.2177], ["N", 0.6667, 0.6667, 0.2177], ["N", 0.8333, 1.0, 0.2177], ["N", 0.6667, 0.1667, 0.2177], ["N", 0.8333, 0.5, 0.2177], ["N", 0.0, 0.8333, 0.2177], ["N", 1.0, 0.3333, 0.2177], ["H", 0.3333, 1.0, 0.2379], ["H", 0.1667, 0.1667, 0.2379], ["H", 0.3333, 0.5, 0.2379], ["H", 0.5, 0.8333, 0.2379], ["H", 0.6667, 0.6667, 0.2379], ["H", 0.6667, 0.1667, 0.2379], ["H", 0.8333, 0.5, 0.2379], ["H", 0.0, 0.8333, 0.2379], ["H", 1.0, 0.3333, 0.2379], ["O", 0.53, 0.6749, 0.8508], ["O", 0.1012, 0.2066, 0.7628], ["O", 0.4785, 0.4485, 0.5903], ["Zn", 0.0268, 0.7647, 0.7228], ["O", 0.0372, 0.8398, 0.8873], ["O", 0.5165, 0.0032, 0.9627], ["O", 0.1963, 0.5991, 0.6574], ["Zn", 0.5241, 0.3614, 0.7098], ["Zn", 0.1755, 0.5038, 0.6004], ["Zn", 0.9924, 0.6557, 0.6112], ["O", 0.2284, 0.588, 0.8146], ["O", 0.1406, 0.8744, 0.5918], ["O", 0.5887, 0.5301, 0.7307], ["Zn", 0.9228, 0.0562, 0.7986], ["Zn", 0.8133, 0.3323, 0.9433], ["Zn", 0.0688, 0.2137, 0.9343], ["O", 0.8583, 0.7522, 0.8443], ["O", 0.7954, 0.1368, 0.9612], ["Zn", 0.1949, 0.4598, 0.7847], ["Zn", 0.6698, 0.4858, 0.6056], ["O", 0.0398, 0.9433, 0.7952], ["Si", 0.8257, 0.3221, 0.6013], ["Zn", 0.2969, 0.9202, 0.7498], ["Zn", 0.5682, 0.2118, 0.7599], ["Zn", 0.7209, 0.6953, 0.7122], ["Zn", 0.3951, 0.2503, 0.6573], ["O", 0.0729, 0.5586, 0.8653], ["Zn", 0.4506, 0.0058, 0.6625], ["Zn", 0.3329, 0.9872, 0.8588], ["Zn", 0.2262, 0.6598, 0.7183], ["N", 0.5347, 0.9388, 0.6864], ["Zn", 0.8079, 0.9465, 0.9132], ["N", 0.8589, 0.6693, 0.9578], ["O", 0.4392, 0.7779, 0.6307], ["Zn", 0.6959, 0.7692, 0.8305], ["O", 0.7255, 0.4528, 0.6791], ["O", 0.5098, 0.0215, 0.7486], ["Zn", 0.9839, 0.3898, 0.8863], ["Zn", 0.3115, 0.7641, 0.7909], ["Zn", 0.4847, 0.824, 0.8958], ["O", 0.0489, 0.6347, 0.9227], ["Zn", 0.0659, 0.6879, 0.8874], ["Si", 0.2749, 0.7312, 0.6368], ["Zn", 0.4882, 0.7639, 0.7017], ["O", 0.4909, 0.0818, 0.8291], ["Zn", 0.1474, 0.0639, 0.9011], ["Zn", 0.7115, 0.4122, 0.8966], ["O", 0.5396, 0.3452, 0.839], ["Zn", 0.8216, 0.0287, 0.6077], ["Zn", 0.337, 0.5587, 0.8415], ["N", 0.3746, 0.4843, 0.7766], ["Zn", 0.4711, 0.6494, 0.9463], ["N", 0.5103, 0.1787, 0.6458], ["Zn", 0.0695, 0.5997, 0.83], ["O", 0.1177, 0.0023, 0.6373], ["Zn", 0.1598, 0.5067, 0.9462], ["O", 0.4831, 0.9542, 0.5899], ["O", 0.2703, 0.2717, 0.9145], ["N", 0.1585, 0.9615, 0.732], ["Zn", 0.6281, 0.9813, 0.7761], ["N", 0.9242, 0.2101, 0.7226], ["O", 0.0107, 0.0218, 0.5908], ["Zn", 0.007, 0.5744, 0.7655], ["Zn", 0.0092, 0.0902, 0.6539], ["N", 0.8209, 0.965, 0.6432], ["Zn", 0.701, 0.9844, 0.6669], ["O", 0.9906, 0.5065, 0.9651], ["Zn", 0.5835, 0.6217, 0.8843], ["O", 0.3206, 0.3383, 0.6345], ["Zn", 0.6343, 0.4783, 0.8119], ["Si", 0.8043, 0.6029, 0.663], ["Si", 0.4756, 0.211, 0.8187], ["O", 0.3168, 0.6597, 0.9627], ["N", 0.3409, 0.5769, 0.7093], ["Zn", 0.7937, 0.0118, 0.7308], ["O", 0.2143, 0.7063, 0.7547], ["O", 0.2866, 0.3938, 0.8615], ["O", 0.6743, 0.8338, 0.7195], ["Zn", 0.2418, 0.1132, 0.7104], ["O", 0.772, 0.7984, 0.8885], ["N", 0.8107, 0.3293, 0.9051], ["O", 0.9818, 0.44, 0.6899], ["Zn", 0.097, 0.034, 0.7593], ["O", 0.1789, 0.6683, 0.6106], ["Zn", 0.496, 0.1708, 0.9549], ["O", 0.7033, 0.5985, 0.6383], ["O", 0.8317, 0.1849, 0.5886], ["Zn", 0.9075, 0.738, 0.8074], ["O", 0.9734, 0.6114, 0.8011], ["Zn", 0.4066, 0.5273, 0.7402], ["O", 0.1013, 0.3886, 0.9152], ["Si", 0.9127, 0.8422, 0.8712], ["N", 0.5085, 0.8289, 0.7976], ["O", 0.8747, 0.182, 0.8688], ["Zn", 0.8055, 0.4486, 0.716], ["Si", 0.0099, 0.6569, 0.9518], ["N", 0.7029, 0.6572, 0.7955], ["O", 0.7887, 0.1886, 0.6782], ["O", 0.1354, 0.7997, 0.9646], ["N", 0.2941, 0.1554, 0.8133], ["N", 0.6726, 0.3176, 0.5911], ["O", 0.0665, 0.2589, 0.6754], ["O", 0.0361, 0.1859, 0.8274], ["O", 0.2027, 0.3527, 0.5894], ["Zn", 0.281, 0.4449, 0.8982], ["O", 0.6481, 0.8529, 0.9629], ["Si", 0.06, 0.591, 0.6733], ["Zn", 0.7296, 0.1398, 0.8965], ["O", 0.1638, 0.3357, 0.9639], ["Zn", 0.5878, 0.0826, 0.7123], ["Zn", 0.6556, 0.5036, 0.9438], ["Zn", 0.2245, 0.2178, 0.8438], ["Si", 0.1946, 0.9745, 0.8088], ["Zn", 0.5228, 0.6637, 0.7908], ["O", 0.2758, 0.8707, 0.6458], ["Zn", 0.2649, 0.4009, 0.6901], ["Zn", 0.704, 0.2834, 0.6575], ["N", 0.6465, 0.972, 0.9168], ["Zn", 0.5142, 0.9075, 0.8323], ["N", 0.1239, 0.7253, 0.6949], ["N", 0.3029, 0.1614, 0.5936], ["O", 0.8391, 0.6505, 0.5908], ["Zn", 0.3462, 0.3329, 0.9498], ["O", 0.9825, 0.0133, 0.8658], ["O", 0.3228, 0.1538, 0.9637], ["Zn", 0.7346, 0.779, 0.6262], ["Zn", 0.427, 0.3096, 0.8875], ["N", 0.5005, 0.5078, 0.9611], ["N", 0.6588, 0.8411, 0.594], ["Zn", 0.9405, 0.8563, 0.9454], ["Si", 0.4945, 0.8151, 0.5997], ["N", 0.589, 0.4707, 0.9019], ["N", 0.8822, 0.6001, 0.7404], ["O", 0.8506, 0.3375, 0.632], ["N", 0.544, 0.2974, 0.7886], ["O", 0.6296, 0.2711, 0.7225], ["Si", 0.9146, 0.0942, 0.8491], ["O", 0.3802, 0.6679, 0.5851], ["O", 0.2939, 0.1262, 0.8739], ["Si", 0.9691, 0.2323, 0.7554], ["O", 0.27, 0.9237, 0.7875], ["Si", 0.9426, 0.2715, 0.6916], ["O", 0.8373, 0.7312, 0.6829], ["Si", 0.6507, 0.9931, 0.9506], ["Zn", 0.4959, 0.1595, 0.6082], ["Zn", 0.7351, 0.5954, 0.7618], ["O", 0.1696, 0.8835, 0.8351], ["Si", 0.1423, 0.0114, 0.6048], ["O", 0.4273, 0.884, 0.8663], ["Si", 0.3281, 0.3274, 0.6035], ["N", 0.3453, 0.2772, 0.6926], ["N", 0.8259, 0.0828, 0.769], ["Zn", 0.3638, 0.3142, 0.7868], ["N", 0.993, 0.0192, 0.927], ["O", 0.0181, 0.3899, 0.7669], ["Zn", 0.1028, 0.8404, 0.6624], ["N", 0.6645, 0.3401, 0.9606], ["N", 0.9638, 0.6321, 0.6506], ["O", 0.4346, 0.6401, 0.9075], ["O", 0.784, 0.977, 0.8311], ["O", 0.9686, 0.4584, 0.5878]]}, "structure_after_r2scan": {"lattice_angstrom": [[9.567, 5.524, 0.0], [-9.567, 5.524, 0.0], [0.0, 0.0, 50.655]], "sites_fractional": [["Ga", 0.9975, 0.4982, 0.5518], ["Ga", 0.1672, 0.8409, 0.5564], ["Ga", 0.0019, 0.0022, 0.5542], ["Ga", 0.1705, 0.3331, 0.5522], ["Ga", 0.3415, 0.6697, 0.5508], ["Ga", 0.3336, 0.1667, 0.5552], ["Ga", 0.4997, 0.4979, 0.554], ["Ga", 0.6709, 0.8322, 0.5566], ["Ga", 0.5018, 0.9954, 0.5538], ["Ga", 0.667, 0.3321, 0.5542], ["Ga", 0.8385, 0.6665, 0.555], ["Ga", 0.8336, 0.1677, 0.5521], ["N", 0.1684, 0.6712, 0.5432], ["N", 0.3355, 0.0009, 0.5425], ["N", 0.1686, 0.1665, 0.5409], ["N", 0.3356, 0.4988, 0.54], ["N", 0.5082, 0.8355, 0.5398], ["N", 0.4997, 0.3308, 0.5414], ["N", 0.6686, 0.6651, 0.5428], ["N", 0.8349, 0.0, 0.542], ["N", 0.6653, 0.1646, 0.5409], ["N", 0.8328, 0.4991, 0.5403], ["N", 0.0011, 0.8353, 0.5416], ["N", 0.0041, 0.3334, 0.5405], ["Ga", 0.1668, 0.6684, 0.5031], ["Ga", 0.3335, 0.0002, 0.5033], ["Ga", 0.1671, 0.1663, 0.5025], ["Ga", 0.3341, 0.4995, 0.5019], ["Ga", 0.5025, 0.8348, 0.5021], ["Ga", 0.4998, 0.3326, 0.5029], ["Ga", 0.667, 0.6669, 0.5035], ["Ga", 0.8331, 0.9991, 0.503], ["Ga", 0.6658, 0.1664, 0.5026], ["Ga", 0.8323, 0.5, 0.5024], ["Ga", 1.0, 0.8333, 0.5031], ["Ga", 0.0008, 0.3332, 0.502], ["N", 0.0, 0.5, 0.49], ["N", 0.1667, 0.8333, 0.49], ["N", 0.0, 0.0, 0.49], ["N", 0.1667, 0.3333, 0.49], ["N", 0.3333, 0.6667, 0.49], ["N", 0.3333, 0.1667, 0.49], ["N", 0.5, 0.5, 0.49], ["N", 0.6667, 0.8333, 0.49], ["N", 0.5, 0.0, 0.49], ["N", 0.6667, 0.3333, 0.49], ["N", 0.8333, 0.6667, 0.49], ["N", 0.8333, 0.1667, 0.49], ["Ga", 0.0, 0.5, 0.4514], ["Ga", 0.1667, 0.8333, 0.4514], ["Ga", 0.0, 0.0, 0.4514], ["Ga", 0.1667, 0.3333, 0.4514], ["Ga", 0.3333, 0.6667, 0.4514], ["Ga", 0.3333, 0.1667, 0.4514], ["Ga", 0.5, 0.5, 0.4514], ["Ga", 0.6667, 0.8333, 0.4514], ["Ga", 0.5, 0.0, 0.4514], ["Ga", 0.6667, 0.3333, 0.4514], ["Ga", 0.8333, 0.6667, 0.4514], ["Ga", 0.8333, 0.1667, 0.4514], ["N", 0.1667, 0.6667, 0.4387], ["N", 0.3333, 1.0, 0.4387], ["N", 0.1667, 0.1667, 0.4387], ["N", 0.3333, 0.5, 0.4387], ["N", 0.5, 0.8333, 0.4387], ["N", 0.5, 0.3333, 0.4387], ["N", 0.6667, 0.6667, 0.4387], ["N", 0.8333, 1.0, 0.4387], ["N", 0.6667, 0.1667, 0.4387], ["N", 0.8333, 0.5, 0.4387], ["N", 0.0, 0.8333, 0.4387], ["N", 1.0, 0.3333, 0.4387], ["Ga", 0.1667, 0.6667, 0.4001], ["Ga", 0.3333, 1.0, 0.4001], ["Ga", 0.1667, 0.1667, 0.4001], ["Ga", 0.3333, 0.5, 0.4001], ["Ga", 0.5, 0.8333, 0.4001], ["Ga", 0.5, 0.3333, 0.4001], ["Ga", 0.6667, 0.6667, 0.4001], ["Ga", 0.8333, 1.0, 0.4001], ["Ga", 0.6667, 0.1667, 0.4001], ["Ga", 0.8333, 0.5, 0.4001], ["Ga", 0.0, 0.8333, 0.4001], ["Ga", 1.0, 0.3333, 0.4001], ["N", 0.0, 0.5, 0.3874], ["N", 0.1667, 0.8333, 0.3874], ["N", 0.0, 0.0, 0.3874], ["N", 0.1667, 0.3333, 0.3874], ["N", 0.3333, 0.6667, 0.3874], ["N", 0.3333, 0.1667, 0.3874], ["N", 0.5, 0.5, 0.3874], ["N", 0.6667, 0.8333, 0.3874], ["N", 0.5, 0.0, 0.3874], ["N", 0.6667, 0.3333, 0.3874], ["N", 0.8333, 0.6667, 0.3874], ["N", 0.8333, 0.1667, 0.3874], ["Ga", 0.0, 0.5, 0.3488], ["Ga", 0.1667, 0.8333, 0.3488], ["Ga", 0.0, 0.0, 0.3488], ["Ga", 0.1667, 0.3333, 0.3488], ["Ga", 0.3333, 0.6667, 0.3488], ["Ga", 0.3333, 0.1667, 0.3488], ["Ga", 0.5, 0.5, 0.3488], ["Ga", 0.6667, 0.8333, 0.3488], ["Ga", 0.5, 0.0, 0.3488], ["Ga", 0.6667, 0.3333, 0.3488], ["Ga", 0.8333, 0.6667, 0.3488], ["Ga", 0.8333, 0.1667, 0.3488], ["N", 0.1667, 0.6667, 0.3362], ["N", 0.3333, 1.0, 0.3362], ["N", 0.1667, 0.1667, 0.3362], ["N", 0.3333, 0.5, 0.3362], ["N", 0.5, 0.8333, 0.3362], ["N", 0.5, 0.3333, 0.3362], ["N", 0.6667, 0.6667, 0.3362], ["N", 0.8333, 1.0, 0.3362], ["N", 0.6667, 0.1667, 0.3362], ["N", 0.8333, 0.5, 0.3362], ["N", 0.0, 0.8333, 0.3362], ["N", 1.0, 0.3333, 0.3362], ["H", 0.3333, 1.0, 0.316], ["H", 0.1667, 0.1667, 0.316], ["H", 0.3333, 0.5, 0.316], ["H", 0.5, 0.8333, 0.316], ["H", 0.6667, 0.6667, 0.316], ["H", 0.6667, 0.1667, 0.316], ["H", 0.8333, 0.5, 0.316], ["H", 0.0, 0.8333, 0.316], ["H", 1.0, 0.3333, 0.316], ["Ga", 0.9968, 0.5005, 0.0025], ["Ga", 0.1671, 0.8316, 1.0], ["Ga", 0.0001, 0.0015, 0.0057], ["Ga", 0.1665, 0.3371, 0.9998], ["Ga", 0.3289, 0.664, 0.999], ["Ga", 0.3334, 0.1675, 0.9999], ["Ga", 0.5001, 0.5025, 0.9982], ["Ga", 0.6624, 0.8317, 0.0], ["Ga", 0.5, 0.9983, 0.0005], ["Ga", 0.6672, 0.3385, 0.9978], ["Ga", 0.8337, 0.6682, 0.9966], ["Ga", 0.8287, 0.1674, 0.9989], ["N", 0.1658, 0.6662, 0.0136], ["N", 0.3328, 0.9987, 0.0121], ["N", 0.1665, 0.1687, 0.0127], ["N", 0.3326, 0.5007, 0.013], ["N", 0.4967, 0.8313, 0.0128], ["N", 0.4994, 0.3348, 0.0125], ["N", 0.6711, 0.6707, 0.0117], ["N", 0.8317, 0.0014, 0.0121], ["N", 0.6652, 0.1683, 0.0125], ["N", 0.8308, 0.5041, 0.0127], ["N", 0.9994, 0.834, 0.0125], ["N", 0.9954, 0.3307, 0.0123], ["Ga", 0.1676, 0.6667, 0.0514], ["Ga", 0.3336, 0.9999, 0.0509], ["Ga", 0.1687, 0.1688, 0.0517], ["Ga", 0.3342, 0.5008, 0.0508], ["Ga", 0.4987, 0.8325, 0.0511], ["Ga", 0.5009, 0.3344, 0.0505], ["Ga", 0.6675, 0.6665, 0.0503], ["Ga", 0.8314, 0.0002, 0.0515], ["Ga", 0.6664, 0.1679, 0.0508], ["Ga", 0.8317, 0.5003, 0.0509], ["Ga", 0.9992, 0.831, 0.0514], ["Ga", 0.9993, 0.3327, 0.051], ["N", 0.0, 0.5, 0.0639], ["N", 0.1667, 0.8333, 0.0639], ["N", 0.0, 0.0, 0.0639], ["N", 0.1667, 0.3333, 0.0639], ["N", 0.3333, 0.6667, 0.0639], ["N", 0.3333, 0.1667, 0.0639], ["N", 0.5, 0.5, 0.0639], ["N", 0.6667, 0.8333, 0.0639], ["N", 0.5, 0.0, 0.0639], ["N", 0.6667, 0.3333, 0.0639], ["N", 0.8333, 0.6667, 0.0639], ["N", 0.8333, 0.1667, 0.0639], ["Ga", 0.0, 0.5, 0.1025], ["Ga", 0.1667, 0.8333, 0.1025], ["Ga", 0.0, 0.0, 0.1025], ["Ga", 0.1667, 0.3333, 0.1025], ["Ga", 0.3333, 0.6667, 0.1025], ["Ga", 0.3333, 0.1667, 0.1025], ["Ga", 0.5, 0.5, 0.1025], ["Ga", 0.6667, 0.8333, 0.1025], ["Ga", 0.5, 0.0, 0.1025], ["Ga", 0.6667, 0.3333, 0.1025], ["Ga", 0.8333, 0.6667, 0.1025], ["Ga", 0.8333, 0.1667, 0.1025], ["N", 0.1667, 0.6667, 0.1152], ["N", 0.3333, 1.0, 0.1152], ["N", 0.1667, 0.1667, 0.1152], ["N", 0.3333, 0.5, 0.1152], ["N", 0.5, 0.8333, 0.1152], ["N", 0.5, 0.3333, 0.1152], ["N", 0.6667, 0.6667, 0.1152], ["N", 0.8333, 1.0, 0.1152], ["N", 0.6667, 0.1667, 0.1152], ["N", 0.8333, 0.5, 0.1152], ["N", 0.0, 0.8333, 0.1152], ["N", 1.0, 0.3333, 0.1152], ["Ga", 0.1667, 0.6667, 0.1538], ["Ga", 0.3333, 1.0, 0.1538], ["Ga", 0.1667, 0.1667, 0.1538], ["Ga", 0.3333, 0.5, 0.1538], ["Ga", 0.5, 0.8333, 0.1538], ["Ga", 0.5, 0.3333, 0.1538], ["Ga", 0.6667, 0.6667, 0.1538], ["Ga", 0.8333, 1.0, 0.1538], ["Ga", 0.6667, 0.1667, 0.1538], ["Ga", 0.8333, 0.5, 0.1538], ["Ga", 0.0, 0.8333, 0.1538], ["Ga", 1.0, 0.3333, 0.1538], ["N", 0.0, 0.5, 0.1665], ["N", 0.1667, 0.8333, 0.1665], ["N", 0.0, 0.0, 0.1665], ["N", 0.1667, 0.3333, 0.1665], ["N", 0.3333, 0.6667, 0.1665], ["N", 0.3333, 0.1667, 0.1665], ["N", 0.5, 0.5, 0.1665], ["N", 0.6667, 0.8333, 0.1665], ["N", 0.5, 0.0, 0.1665], ["N", 0.6667, 0.3333, 0.1665], ["N", 0.8333, 0.6667, 0.1665], ["N", 0.8333, 0.1667, 0.1665], ["Ga", 0.0, 0.5, 0.2051], ["Ga", 0.1667, 0.8333, 0.2051], ["Ga", 0.0, 0.0, 0.2051], ["Ga", 0.1667, 0.3333, 0.2051], ["Ga", 0.3333, 0.6667, 0.2051], ["Ga", 0.3333, 0.1667, 0.2051], ["Ga", 0.5, 0.5, 0.2051], ["Ga", 0.6667, 0.8333, 0.2051], ["Ga", 0.5, 0.0, 0.2051], ["Ga", 0.6667, 0.3333, 0.2051], ["Ga", 0.8333, 0.6667, 0.2051], ["Ga", 0.8333, 0.1667, 0.2051], ["N", 0.1667, 0.6667, 0.2177], ["N", 0.3333, 1.0, 0.2177], ["N", 0.1667, 0.1667, 0.2177], ["N", 0.3333, 0.5, 0.2177], ["N", 0.5, 0.8333, 0.2177], ["N", 0.5, 0.3333, 0.2177], ["N", 0.6667, 0.6667, 0.2177], ["N", 0.8333, 1.0, 0.2177], ["N", 0.6667, 0.1667, 0.2177], ["N", 0.8333, 0.5, 0.2177], ["N", 0.0, 0.8333, 0.2177], ["N", 1.0, 0.3333, 0.2177], ["H", 0.3333, 1.0, 0.2379], ["H", 0.1667, 0.1667, 0.2379], ["H", 0.3333, 0.5, 0.2379], ["H", 0.5, 0.8333, 0.2379], ["H", 0.6667, 0.6667, 0.2379], ["H", 0.6667, 0.1667, 0.2379], ["H", 0.8333, 0.5, 0.2379], ["H", 0.0, 0.8333, 0.2379], ["H", 1.0, 0.3333, 0.2379], ["O", 0.5497, 0.7066, 0.8535], ["O", 0.1314, 0.2358, 0.7636], ["O", 0.4853, 0.4551, 0.5907], ["Zn", 0.0523, 0.7904, 0.7247], ["O", 0.0434, 0.8341, 0.89], ["O", 0.5217, 0.007, 0.963], ["O", 0.2098, 0.6146, 0.6584], ["Zn", 0.5532, 0.389, 0.709], ["Zn", 0.1805, 0.5093, 0.6014], ["Zn", 0.0037, 0.6683, 0.6123], ["O", 0.2515, 0.6139, 0.8157], ["O", 0.1471, 0.8816, 0.5922], ["O", 0.6119, 0.553, 0.7313], ["Zn", 0.9485, 0.0832, 0.8005], ["Zn", 0.8013, 0.3197, 0.9402], ["Zn", 0.0765, 0.2224, 0.9336], ["O", 0.8744, 0.7548, 0.8457], ["O", 0.7989, 0.1397, 0.9619], ["Zn", 0.2248, 0.4938, 0.7844], ["Zn", 0.6802, 0.4969, 0.6066], ["O", 0.0736, 0.9745, 0.798], ["Si", 0.832, 0.3288, 0.6017], ["Zn", 0.3242, 0.9435, 0.7512], ["Zn", 0.5935, 0.2374, 0.7598], ["Zn", 0.7408, 0.7194, 0.7127], ["Zn", 0.4069, 0.2663, 0.659], ["O", 0.072, 0.5477, 0.8656], ["Zn", 0.4634, 0.0192, 0.6629], ["Zn", 0.3811, 0.0263, 0.8588], ["Zn", 0.2454, 0.6819, 0.7197], ["N", 0.5505, 0.9575, 0.6873], ["Zn", 0.8303, 0.9851, 0.9101], ["N", 0.8626, 0.6754, 0.9579], ["O", 0.4493, 0.7844, 0.631], ["Zn", 0.7147, 0.7792, 0.832], ["O", 0.7392, 0.4705, 0.68], ["O", 0.5361, 0.0462, 0.7493], ["Zn", 0.9727, 0.3733, 0.8863], ["Zn", 0.3407, 0.7941, 0.7935], ["Zn", 0.5096, 0.8314, 0.8946], ["O", 0.0508, 0.6311, 0.9234], ["Zn", 0.0612, 0.6759, 0.8875], ["Si", 0.287, 0.7431, 0.6372], ["Zn", 0.5064, 0.7838, 0.7028], ["O", 0.5317, 0.1169, 0.8286], ["Zn", 0.162, 0.075, 0.9009], ["Zn", 0.7151, 0.4192, 0.8943], ["O", 0.5878, 0.3802, 0.839], ["Zn", 0.8265, 0.0367, 0.6084], ["Zn", 0.363, 0.5817, 0.8412], ["N", 0.4041, 0.5153, 0.778], ["Zn", 0.4767, 0.6563, 0.946], ["N", 0.5233, 0.196, 0.6471], ["Zn", 0.0787, 0.5984, 0.8305], ["O", 0.1268, 0.0136, 0.6375], ["Zn", 0.1591, 0.5152, 0.9453], ["O", 0.4877, 0.9544, 0.5899], ["O", 0.2777, 0.2873, 0.9147], ["N", 0.1849, 0.9863, 0.7342], ["Zn", 0.6555, 0.008, 0.7764], ["N", 0.9479, 0.2341, 0.7238], ["O", 0.0174, 0.028, 0.591], ["Zn", 0.03, 0.5982, 0.767], ["Zn", 0.0233, 0.1097, 0.6542], ["N", 0.8344, 0.9801, 0.6439], ["Zn", 0.7158, 0.0024, 0.6677], ["O", 0.9927, 0.5112, 0.9659], ["Zn", 0.5991, 0.6367, 0.8852], ["O", 0.3269, 0.3464, 0.6348], ["Zn", 0.6834, 0.5113, 0.8114], ["Si", 0.818, 0.6189, 0.6635], ["Si", 0.5152, 0.2464, 0.8188], ["O", 0.3193, 0.6606, 0.963], ["N", 0.3587, 0.5971, 0.7105], ["Zn", 0.8193, 0.0353, 0.7321], ["O", 0.2383, 0.7294, 0.7564], ["O", 0.3139, 0.4178, 0.8617], ["O", 0.6939, 0.8563, 0.7214], ["Zn", 0.2671, 0.1377, 0.7123], ["O", 0.7881, 0.8152, 0.889], ["N", 0.7923, 0.313, 0.9021], ["O", 0.9973, 0.4592, 0.6911], ["Zn", 0.1266, 0.062, 0.7618], ["O", 0.1886, 0.6764, 0.6112], ["Zn", 0.4986, 0.1734, 0.9541], ["O", 0.7157, 0.6115, 0.6387], ["O", 0.8348, 0.1903, 0.5888], ["Zn", 0.9404, 0.7711, 0.8084], ["O", 0.988, 0.6281, 0.8026], ["Zn", 0.4305, 0.5501, 0.741], ["O", 0.101, 0.3937, 0.9149], ["Si", 0.9276, 0.8455, 0.8726], ["N", 0.5383, 0.8586, 0.7991], ["O", 0.8875, 0.162, 0.875], ["Zn", 0.83, 0.4719, 0.7173], ["Si", 0.0112, 0.659, 0.9521], ["N", 0.7361, 0.6911, 0.796], ["O", 0.8054, 0.2068, 0.6796], ["O", 0.1391, 0.8009, 0.9647], ["N", 0.3318, 0.1881, 0.8146], ["N", 0.68, 0.3271, 0.5917], ["O", 0.082, 0.2773, 0.6757], ["O", 0.0566, 0.2035, 0.8309], ["O", 0.2077, 0.3586, 0.5898], ["Zn", 0.2811, 0.4565, 0.8975], ["O", 0.6506, 0.8553, 0.9638], ["Si", 0.0757, 0.6095, 0.6745], ["Zn", 0.6859, 0.1235, 0.8903], ["O", 0.1669, 0.3414, 0.964], ["Zn", 0.6101, 0.105, 0.7127], ["Zn", 0.6616, 0.5098, 0.9435], ["Zn", 0.2524, 0.2433, 0.8441], ["Si", 0.2307, 0.0065, 0.8107], ["Zn", 0.5556, 0.6965, 0.7906], ["O", 0.2894, 0.8842, 0.6455], ["Zn", 0.2821, 0.4212, 0.6914], ["Zn", 0.7176, 0.2987, 0.659], ["N", 0.6561, 0.9801, 0.9176], ["Zn", 0.5734, 0.9549, 0.8328], ["N", 0.1409, 0.7455, 0.6957], ["N", 0.3099, 0.1693, 0.594], ["O", 0.8499, 0.6562, 0.5909], ["Zn", 0.3501, 0.3422, 0.9501], ["O", 0.0095, 0.0154, 0.8656], ["O", 0.3277, 0.1606, 0.9637], ["Zn", 0.7475, 0.7931, 0.628], ["Zn", 0.4392, 0.3281, 0.8905], ["N", 0.507, 0.5153, 0.9617], ["N", 0.6676, 0.8474, 0.5945], ["Zn", 0.9391, 0.8592, 0.943], ["Si", 0.5022, 0.8188, 0.6001], ["N", 0.6042, 0.4891, 0.9036], ["N", 0.9063, 0.6237, 0.7416], ["O", 0.8581, 0.3431, 0.6323], ["N", 0.5791, 0.3312, 0.7884], ["O", 0.6544, 0.2945, 0.7228], ["Si", 0.9368, 0.0988, 0.8516], ["O", 0.388, 0.67, 0.5856], ["O", 0.3207, 0.1449, 0.8762], ["Si", 0.9974, 0.2584, 0.7564], ["O", 0.2996, 0.9512, 0.7889], ["Si", 0.9605, 0.291, 0.6926], ["O", 0.8499, 0.7498, 0.6824], ["Si", 0.6564, 0.9955, 0.9506], ["Zn", 0.502, 0.1788, 0.6098], ["Zn", 0.7571, 0.6199, 0.7621], ["O", 0.2115, 0.9186, 0.8372], ["Si", 0.1493, 0.0193, 0.6052], ["O", 0.5182, 0.9672, 0.8695], ["Si", 0.3345, 0.3352, 0.6039], ["N", 0.3663, 0.3019, 0.6942], ["N", 0.8562, 0.1088, 0.7705], ["Zn", 0.4004, 0.3473, 0.7871], ["N", 0.0062, 0.0293, 0.9264], ["O", 0.0439, 0.4156, 0.7679], ["Zn", 0.1184, 0.8577, 0.6633], ["N", 0.6683, 0.3427, 0.9605], ["N", 0.9771, 0.6464, 0.6515], ["O", 0.437, 0.648, 0.9077], ["O", 0.8062, 0.9901, 0.8325], ["O", 0.9767, 0.4628, 0.5882]]}, "definitions": "The barrier for holes is the channel's valence edge less the insulator's, and that for electrons is the insulator's conduction edge less the channel's. By our own rule, the glass's valence edge passes over one filled level for every 20 anions, which in oxides usually puts it 0.2 to 0.7 eV under the highest, and with nitrogen can put it further. Its conduction edge passes over up to as many empty levels that are spread over fewer than ten atoms.", "run_times": ["r²SCAN and HSE06 on the channel's crystal (4 atoms): 11 s on 16 vCPUs (Intel Xeon).", "melt, quench and vibrations of the glass with PET-MAD, 6 runs (143 atoms): 1,059 to 3,430 s each on 4 vCPUs (AMD EPYC, Intel Xeon).", "r²SCAN relaxation of the glass in the DFT code, 6 runs (143 atoms): 361 to 1,495 s each on 16 vCPUs (Intel Xeon).", "levels of the glass in the DFT code, once with HSE06 and twice with dielectric-dependent PBE0, 6 runs (143 atoms): 1,026 to 1,611 s each on 16 vCPUs (Intel Xeon).", "melt and quench of the insulator on the channel with PET-MAD, 10 runs (329 atoms): 772 to 2,306 s each on 16 vCPUs (AMD EPYC, Intel Xeon).", "r²SCAN relaxation of the stack in the DFT code, 10 runs (419 atoms): 436 to 1,204 s each on 16 vCPUs (Intel Xeon)."]}